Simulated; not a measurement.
{"formula": "Cu2ZnSnS4", "space_group": "Pmn2_1", "property": "spontaneous polarisation and its reversal", "method": {"name": "r²SCAN, with a search for a non-polar structure from which the Berry phase could be followed, at 0 K", "program": "The DFT code, with our own scripts for that search"}, "notes": ["The reference was relaxed with its symmetry held, and is given with its own axes, origin and order of sites.", "The values leave out spin–orbit coupling.", "The remaining notes are on the crystal's structure and ground state.", "A real form can lie above another if it is made at high pressure or temperature. DFT can also misrank two forms, as r²SCAN puts rutile above anatase, and hcp Co above bcc.", "r²SCAN puts Cu's and Ag's filled d levels too high, so such a compound's gap is typically 0.6 to 1.1 eV too narrow, and can close."], "caution": "Some of these results are doubtful; see the notes after them.", "values": {"spontaneous_polarisation_μC_per_cm2": null, "switching_barrier_upper_bound_meV_per_atom": null, "polar_well_depth_upper_bound_meV_per_atom": null, "ideal_switching_field_upper_bound_MV_per_cm": null, "reference_energy_above_the_crystal_meV_per_atom": 177, "reference_structure": {"space_group": "Pmmn", "origin_choice": 2, "cell": {"a": 5.888, "b": 7.917, "c": 6.915}, "sites": [["Cu", "4e", 0.25, 0.0001, 0.1773], ["Zn", "2a", 0.25, 0.25, 0.6638], ["Sn", "2b", 0.25, 0.75, 0.6705], ["S", "2a", 0.25, 0.25, 0.334], ["S", "2b", 0.25, 0.75, 0.3222], ["S", "4e", 0.25, 0.0095, 0.8536]]}}, "structure": {"cell": {"a": 7.606, "b": 6.615, "c": 6.305}, "sites": [["Cu", "4b", 0.2508, 0.1682, 0], ["Zn", "2a", 0, 0.3341, 0.4952], ["Sn", "2a", 0, 0.6639, 0.9957], ["S", "2a", 0, 0.3177, 0.8669], ["S", "2a", 0, 0.6711, 0.383], ["S", "4b", 0.2432, 0.1554, 0.3626]], "relaxed_in": "r²SCAN", "starting_structure": "a calculated one from the Materials Project"}, "ground_state": {"method": "r²SCAN", "program": "dft", "energy_above_hull_meV_per_atom": 10, "magnetic_order": "none"}, "notes_on_the_results": {"notes": ["No polarisation or barrier is given. The reference is a non-polar structure halfway to the reversed crystal, but it has no gap, or one under 0.15 eV, in r²SCAN (whose gaps are usually too narrow). Routes that move the atoms far, as a large turn of a group does, or that shear the cell much, as sliding layers do, aren't tried.", "With no path to it, a reference this high says little of how firmly the crystal is polar, and no depth is given for the polar well.", "The remaining notes are on the crystal's structure and ground state.", "Another structure of this formula, a measured one (COD 4328658) in space group I-4, lies 8 meV per atom below the crystal."], "on_the_method": {"known_error": "In our tests on eight crystals a second program repeated the reference's energy within about 4 meV per atom, but those references all had sound paths to their crystals, and lay less than 200 meV per atom above them."}}, "run_times": {"this_property": ["r²SCAN relaxation, 3 runs (16 atoms): from 19 s (280 k-points, 2 steps) to 70 s (72 k-points, 14 steps) on 16 vCPUs, summing to 2.1 min."]}}